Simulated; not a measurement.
{"subject": "A step of wet etching: the Si–H bond of Si(GeH₃)₃–H, attacked in water by water, helped by NH₃, with 3 further water molecules", "context": "The cluster is a free molecule that stands for one site of SiGe, with no lattice to hold it. The etchant is met in ammonia and the SC-1 clean. Clusters and etchants are crossed systematically, so this needn't be a workable etch, and one step's rate isn't a film's etch rate.", "cluster_smiles": "[GeH3][Si:1]([GeH3])([GeH3])[H:2]", "etchant_smiles": "[OH2:3].N", "numbered_atoms": "1 is the centre, 2 leaves it, and 3 or an atom like it attacks. Protons on N, O, S and halogens are free to move, so the names are of the starting forms.", "total_charge": 0, "method": {"search": "A learned potential (OrbMol-v2), with a correction for the solvent that we fitted to DFT, searched at random for the complexes, intermediates and saddles, with protons passing directly or by way of the other molecules. It kept only paths on which the named etchant breaks the named bond, though a water may bind the centre too, and which leave the cluster's other bonds whole. So an attack by another of the molecules, on another bond or on a capping group may be faster. Most of that search ran on a quicker network that we taught to copy the potential, which then refined the lowest. All structures are closed shells, so no path by way of radicals, or of the solid's own electrons and holes, was searched.", "structures_and_vibrations": "B3LYP-D4 in PySCF, in a C-PCM continuum of water with SMD's radii (but at least 2 Å for metals), then converged the lowest candidates, followed each saddle downhill to both its ends by relaxations in short steps, and gave the vibrations, by differences of its forces. Its basis is def2-SVP on H to F, and def2-TZVP on heavier atoms without the main groups' f functions, with diffuse functions on N, chalcogens and halogens. Every structure, vibration and energy here is from DFT or beyond. ", "energies": "Final energies are single points by PySCF, in the def2-TZVPD basis with density fitting, in SMD's continuum of water at 25 °C, with SMD18's radii for Br and I and at least 2 Å for each metal. Elements past Kr have def2's scalar-relativistic core potentials, and there is no other relativity, no spin–orbit coupling and no counterpoise correction. The second continuum is C-PCM, with 1.2 times the van der Waals radii (1.32 Å for H, and at least 2.4 Å for metals) and no surface tensions. The values in a vacuum are on the same structures. There most ions with two or more negative charges don't bind their last electrons, which only the basis holds in. CCSD(T) is a composite estimate of its basis limit in a vacuum, with ωB97M-V's solvation energy added: Hartree–Fock in quadruple zeta, MP2's correlation extrapolated from triple and quadruple zeta (both by PySCF), and Psi4's DLPNO-CCSD(T) less its local MP2 in triple zeta, with its normal cut-offs, but for a tight one on pairs and looser ones on triples. The bases are jun-cc-pV(n+d)Z for H, B to F and Al to Cl, cc-pwCVnZ for the d block, and aug-cc-pwCVnZ less its highest diffuse shell for the heavier p block, with core potentials from Cu on. The d block's outer cores and the heavier p block's d shells are correlated, and other cores are frozen. On 14 small reactions of ours, the local approximation was 0.014 eV (0.6% of their mean size) from canonical CCSD(T) on average, and at most 0.04 eV (3%), and bound every complex a little too weakly.", "charges_and_bond_orders": "Charges, Wiberg's bond orders (both in intrinsic atomic orbitals) and frontier levels are ωB97M-V's in SMD. Atoms are numbered by their lines in that point's own structure, and angles are in degrees.", "free_energies": "A free energy adds to each method's energy the zero-point and thermal terms of a rigid rotor and harmonic oscillator, with Grimme's free-rotor entropy for soft modes, at 1 mol/L. Each state is the lowest arrangement that was found for it, with no symmetry number or entropy of conformers, so values are for one bond. Changes of conformer and of hydrogen bonds, the moves of protons away from an intermediate's centre or within the reactants' and products' complexes, and a metal's uptake of water are all taken to be fast.", "barriers_and_rates": "The barrier is the largest rise in free energy along the path, from the separate reactants, their complex, or any intermediate that is reached before that rise's top. B3LYP-D4, with estimated thermal terms, judges which minima off the path are so reached. But where such a minimum seemed deep enough to raise the barrier, and its way in lay within about 30 kJ/mol of that top, ωB97M-V at 25 °C settles it for all methods. Every method's barrier is along the path that is lowest by ωB97M-V, which needn't be its own lowest. Rates are Eyring's, with no tunnelling or recrossing. The continuum is that of pure water at 25 °C at every temperature, which is a rough stand-in for a hot or concentrated bath, and its own entropy is counted in the energy. Bringing molecules together costs a gas's entropy here, so a barrier from the separate reactants probably grows too fast with temperature, by roughly 15 kJ/mol in 100 K, and these rates give no reliable activation energy."}, "known_errors": "These calculations missed their check against measurements, in every method. On 31 measured rates of molecules in water, ωB97M-V's barriers are 13 kJ/mol (17%) off on average, which is over a hundredfold in rate. It orders 49 of 53 clearly different pairs of molecules' rates rightly, but its differences are about as far off as the measured ones are large. Against 19 etch rates of Si, Ge and their compounds, each taken as one site's barrier, it's 27 kJ/mol (30%) off, and orders only 16 of 21 clear pairs rightly, so it doesn't predict selectivities. Its 22 activation energies are 30 kJ/mol (51%) too low on average. No molecule tested an oxidation, fluoride's attack on Si, or any bond of Si or Ge but Si–O, and nothing tested HfO₂, ZrO₂, a low-k film or any III–V compound but AlN. For Si–Si and Si–H bonds, ωB97M-V's barriers are 4 kJ/mol (5%) off on average against five etch rates of silicon, in baths with no oxidant. Water's own path also runs in such a bath, so a barrier above water's doesn't mean that this etchant slows the step. In our own tests, three new searches in place of the one, with an earlier and less thorough way of following them up, moved 102 barriers by 4 kJ/mol (6%) on average, 13 of them by over 10, and by at most 26. Converging and vibrating the structures again in a triple-zeta basis on every atom moved 21 smaller cases' barriers by 1.2 kJ/mol (1.4%) on average, and by at most 4. The forces leave out the grid's response. Adding it, on a finer grid, moved 34 structures' free energies by 0.3 kJ/mol on average (0.4% of a typical barrier), and by at most 3.", "separate_reactants": {"about": "The zero of every level is the cluster alone at 1 mol/L, and the etchant together with its waters at 1 mol/L, each in the continuum.", "cluster": {"centre": "Si2", "centre's_charge": 0.14, "centre's_neighbours": [{"atoms": "Si2–H8", "group": "H, which leaves", "length_ang": 1.49, "bond_order": 0.96, "charge": -0.1}, {"atoms": "Si2–Ge1", "group": "GeH₃", "length_ang": 2.39, "bond_order": 0.99, "charge": 0.24, "angle_from_the_leaving_atom": 109}, {"atoms": "Si2–Ge3", "group": "GeH₃", "length_ang": 2.391, "bond_order": 0.99, "charge": 0.24, "angle_from_the_leaving_atom": 109}, {"atoms": "Si2–Ge4", "group": "GeH₃", "length_ang": 2.39, "bond_order": 0.99, "charge": 0.24, "angle_from_the_leaving_atom": 109}], "highest_filled_eV": -9.488, "lowest_empty_eV": 1.269}, "etchant_with_its_waters": {"molecules": "NH₃ + 4 H₂O", "highest_filled_eV": -10.638, "imaginary_modes_counted_as_real_per_cm": ["34i"]}}, "mechanism": "associative: the centre takes a new group, and the bond breaks afterwards", "lowest_path_found": [{"point": "the reactants' complex", "molecules": "Ge₃SiH₁₀ + NH₃ + 4 H₂O", "free_energy_at_25_C_kJ_per_mol": {"ωB97M-V": 29.6, "PBE0-D3(BJ)": 27.0, "r²SCAN-D4": 30.6, "LC-ωPBE-D3(BJ)": 27.6, "ωB97M-V in C-PCM": 46.1}, "energy_without_thermal_terms_by_ωB97M-V_kJ_per_mol": -30.3, "centre": "Si2", "centre's_charge": 0.12, "centre's_neighbours": [{"atoms": "Si2–H5", "group": "H, which leaves", "length_ang": 1.484, "bond_order": 0.96, "charge": -0.1}, {"atoms": "Si2–Ge1", "group": "GeH₃", "length_ang": 2.39, "bond_order": 0.99, "charge": 0.25, "angle_from_the_leaving_atom": 109}, {"atoms": "Si2–Ge3", "group": "GeH₃", "length_ang": 2.39, "bond_order": 0.99, "charge": 0.25, "angle_from_the_leaving_atom": 109}, {"atoms": "Si2–Ge4", "group": "GeH₃", "length_ang": 2.39, "bond_order": 0.99, "charge": 0.24, "angle_from_the_leaving_atom": 110}]}, {"point": "saddle 1", "what": "Between the two ends of its descents, Si2–O8 forms and H25 moves from O8 to N7.", "unstable_mode_per_cm": "142i", "that_mode_mostly_changes": ["Si2–O8"], "free_energy_at_25_C_kJ_per_mol": {"ωB97M-V": 86.1, "PBE0-D3(BJ)": 81.2, "r²SCAN-D4": 77.7, "LC-ωPBE-D3(BJ)": 85.6, "ωB97M-V in C-PCM": 81.9}, "energy_without_thermal_terms_by_ωB97M-V_kJ_per_mol": 24.6, "centre": "Si2", "centre's_charge": 0.29, "centre's_neighbours": [{"atoms": "Si2–H5", "group": "H, which leaves", "length_ang": 1.484, "bond_order": 0.93, "charge": -0.12}, {"atoms": "Si2–Ge1", "group": "GeH₃", "length_ang": 2.388, "bond_order": 0.98, "charge": 0.22, "angle_from_the_leaving_atom": 118}, {"atoms": "Si2–Ge3", "group": "GeH₃", "length_ang": 2.387, "bond_order": 0.97, "charge": 0.23, "angle_from_the_leaving_atom": 118}, {"atoms": "Si2–Ge4", "group": "GeH₃", "length_ang": 2.46, "bond_order": 0.86, "charge": 0.1, "angle_from_the_leaving_atom": 97}, {"atoms": "Si2–O8", "group": "OH", "length_ang": 2.339, "bond_order": 0.17, "charge": -0.89, "hydrogen_bonds_accepted": 2, "angle_from_the_leaving_atom": 80}], "other_changing_bonds": [{"atoms": "N7–H25", "length_ang": 1.107, "bond_order": 0.65}, {"atoms": "O8–H25", "length_ang": 1.501, "bond_order": 0.22}]}, {"point": "intermediate 1", "what": "an adduct", "molecules": "Ge₃SiH₁₁O⁻ + NH₄⁺ + 3 H₂O", "free_energy_at_25_C_kJ_per_mol": {"ωB97M-V": 66.7, "PBE0-D3(BJ)": 64.0, "r²SCAN-D4": 61.2, "LC-ωPBE-D3(BJ)": 73.0, "ωB97M-V in C-PCM": 61.4}, "energy_without_thermal_terms_by_ωB97M-V_kJ_per_mol": 6.4, "centre": "Si2", "centre's_charge": 0.51, "centre's_neighbours": [{"atoms": "Si2–H5", "group": "H, which leaves", "length_ang": 1.492, "bond_order": 0.89, "charge": -0.15}, {"atoms": "Si2–Ge1", "group": "GeH₃", "length_ang": 2.647, "bond_order": 0.64, "charge": -0.07, "angle_from_the_leaving_atom": 84}, {"atoms": "Si2–Ge3", "group": "GeH₃", "length_ang": 2.395, "bond_order": 0.95, "charge": 0.18, "angle_from_the_leaving_atom": 123}, {"atoms": "Si2–Ge4", "group": "GeH₃", "length_ang": 2.395, "bond_order": 0.95, "charge": 0.17, "angle_from_the_leaving_atom": 119}, {"atoms": "Si2–O6", "group": "OH", "length_ang": 1.848, "bond_order": 0.42, "charge": -0.88, "hydrogen_bonds_accepted": 2, "angle_from_the_leaving_atom": 92}], "imaginary_modes_counted_as_real_per_cm": ["10i"]}, {"point": "saddle 2", "what": "Between the two ends of its descents, Si2–H5 breaks and H24 moves from N7 to H5.", "unstable_mode_per_cm": "1143i", "that_mode_mostly_changes": ["N7–H24", "H5–H24"], "free_energy_at_25_C_kJ_per_mol": {"ωB97M-V": 108.3, "PBE0-D3(BJ)": 98.5, "r²SCAN-D4": 89.7, "LC-ωPBE-D3(BJ)": 105.9, "ωB97M-V in C-PCM": 108.3}, "energy_without_thermal_terms_by_ωB97M-V_kJ_per_mol": 56.9, "centre": "Si2", "centre's_charge": 0.53, "centre's_neighbours": [{"atoms": "Si2–H5", "group": "H₂, which leaves", "length_ang": 1.943, "bond_order": 0.26, "charge": -0.28}, {"atoms": "Si2–Ge1", "group": "GeH₃", "length_ang": 2.395, "bond_order": 0.95, "charge": 0.2, "angle_from_the_leaving_atom": 80}, {"atoms": "Si2–Ge3", "group": "GeH₃", "length_ang": 2.395, "bond_order": 0.96, "charge": 0.22, "angle_from_the_leaving_atom": 85}, {"atoms": "Si2–Ge4", "group": "GeH₃", "length_ang": 2.392, "bond_order": 0.95, "charge": 0.21, "angle_from_the_leaving_atom": 77}, {"atoms": "Si2–O9", "group": "OH", "length_ang": 1.759, "bond_order": 0.56, "charge": -0.9, "hydrogen_bonds_accepted": 1, "angle_from_the_leaving_atom": 178}], "other_changing_bonds": [{"atoms": "H5–H24", "length_ang": 1.007, "bond_order": 0.45}, {"atoms": "N7–H24", "length_ang": 1.338, "bond_order": 0.41}]}, {"point": "the products' complex", "molecules": "Ge₃SiH₉O⁻ + NH₄⁺ + H₂ + 3 H₂O", "free_energy_at_25_C_kJ_per_mol": {"ωB97M-V": -23.4, "PBE0-D3(BJ)": -24.5, "r²SCAN-D4": -36.8, "LC-ωPBE-D3(BJ)": -25.6, "ωB97M-V in C-PCM": -19.0}, "energy_without_thermal_terms_by_ωB97M-V_kJ_per_mol": -56.0, "centre": "Si2", "centre's_charge": 0.68, "centre's_neighbours": [{"atoms": "Si2–H5", "group": "H₂, which leaves", "length_ang": 4.276, "bond_order": 0, "charge": 0.0}, {"atoms": "Si2–Ge1", "group": "GeH₃", "length_ang": 2.407, "bond_order": 0.92, "charge": 0.15}, {"atoms": "Si2–Ge3", "group": "GeH₃", "length_ang": 2.406, "bond_order": 0.92, "charge": 0.16}, {"atoms": "Si2–Ge4", "group": "GeH₃", "length_ang": 2.405, "bond_order": 0.92, "charge": 0.15}, {"atoms": "Si2–O9", "group": "O", "length_ang": 1.621, "bond_order": 0.89, "charge": -1.01, "hydrogen_bonds_accepted": 3}]}], "barrier": {"at_25_C_kJ_per_mol": {"ωB97M-V": 108.3, "PBE0-D3(BJ)": 98.5, "r²SCAN-D4": 89.7, "LC-ωPBE-D3(BJ)": 105.9, "ωB97M-V in C-PCM": 108.3}, "range_over_the_methods_kJ_per_mol": 18.6, "that_range_as_percent_of_ωB97M-V's_barrier": 17, "by_ωB97M-V_it_runs": "from the separate reactants to saddle 2", "its_parts_by_ωB97M-V_kJ_per_mol": {"energy_in_a_vacuum": 35.6, "the_continuum": 21.3, "zero_point_energy": -6.1, "thermal_enthalpy": -0.2, "minus_T_times_entropy": 57.7}, "the_same_rise_by_the_structures'_B3LYP-D4_kJ_per_mol": 113.5}, "rates": [{"celsius": 25, "barrier_by_ωB97M-V_kJ_per_mol": 108.3, "log10_of_the_rate_per_second_with_1_mol_per_L_of_etchant": {"ωB97M-V": -6.2, "PBE0-D3(BJ)": -4.5, "r²SCAN-D4": -2.9, "LC-ωPBE-D3(BJ)": -5.8, "ωB97M-V in C-PCM": -6.2}, "log10_of_the_dilute_rate_constant_from_the_separate_reactants_by_ωB97M-V_L_per_mol_s": -6.2}, {"celsius": 80, "barrier_by_ωB97M-V_kJ_per_mol": 119.0, "log10_of_the_rate_per_second_with_1_mol_per_L_of_etchant": {"ωB97M-V": -4.7, "PBE0-D3(BJ)": -3.3, "r²SCAN-D4": -2.0, "LC-ωPBE-D3(BJ)": -4.4, "ωB97M-V in C-PCM": -4.7}}], "net_reaction": {"about": "That bond's reaction with the neutral reagent, between separate molecules in the continuum with no explicit water, each at 1 mol/L but for water, which is pure. Against eight measured equilibria, ωB97M-V's net reactions are 28 kJ/mol (109%) too favourable for the four in which HF replaces a borate's OH, and 6 (47%) off on average for the rest.", "smiles": "O + [GeH3][SiH]([GeH3])[GeH3] >> O[Si]([GeH3])([GeH3])[GeH3] + [H][H]", "free_energy_at_25_C_kJ_per_mol": {"ωB97M-V": -39.4, "PBE0-D3(BJ)": -31.9, "r²SCAN-D4": -43.9, "LC-ωPBE-D3(BJ)": -35.0, "CCSD(T)": -37.6, "ωB97M-V in C-PCM": -46.9}, "energy_without_thermal_terms_by_ωB97M-V_kJ_per_mol": -25.1}, "other_saddles_or_held_points": {"about": "These are the structures' own B3LYP-D4 energies, with no thermal terms, above the reactants' complex. None is on the paths above.", "list": [{"between": ["the products' complex", "an intermediate with the bond broken and a new group on the centre"], "is_a_saddle": true, "energy_kJ_per_mol": 93.2, "changing_bonds_ang": ["H–H 2.38"]}, {"between": ["intermediate 1", "an intermediate with the bond broken and a new group on the centre"], "is_a_saddle": false, "energy_kJ_per_mol": 97.2, "changing_bonds_ang": ["Si–H 3.02"]}]}, "starts_in_the_search": 9202, "series": ["Si–H, with H or GeH₃ on the centre, in which what changes is the number of GeH₃ groups on the centre", "Si–H, with OH or GeH₃ on the centre, in which what changes is the number of GeH₃ groups on the centre", "Si–H, with F or GeH₃ on the centre, in which what changes is the number of GeH₃ groups on the centre", "Si–H, with SiH₃ or GeH₃ on the centre, in which what changes is the number of GeH₃ groups on the centre", "M–H with three M′H₃ groups, in which what changes is the elements M and M′", "Si(GeH₃)₃–H with each etchant"], "structures_ang": {"the separate cluster": ["Ge -1.909 -0.690 0.993", "Si -0.333 0.466 -0.381", "Ge 1.278 1.575 0.994", "Ge 0.770 -1.084 -1.828", "H -2.629 0.277 1.957", "H -1.181 -1.755 1.840", "H -2.979 -1.405 0.141", "H -1.051 1.481 -1.202", "H 0.602 2.580 1.951", "H 2.040 0.540 1.848", "H 2.310 2.343 0.141", "H 1.814 -0.373 -2.716", "H 1.503 -2.151 -0.988", "H -0.236 -1.806 -2.750"], "the reactants' complex": ["Ge 2.413 -1.797 1.425", "Si 1.096 -0.826 -0.317", "Ge 2.485 -0.253 -2.174", "Ge -0.589 -2.370 -1.016", "H 0.454 0.407 0.202", "O -2.224 1.281 -1.440", "N -1.423 -0.783 2.639", "O -0.066 2.884 -2.001", "O 0.011 3.330 0.803", "O -2.050 1.479 1.285", "H 1.551 -2.115 2.666", "H 3.058 -3.113 0.942", "H 3.546 -0.843 1.862", "H 1.666 0.448 -3.281", "H 3.622 0.700 -1.747", "H 3.124 -1.519 -2.781", "H -1.462 -2.839 0.166", "H -1.521 -1.742 -2.077", "H 0.068 -3.616 -1.647", "H -2.196 1.281 -0.450", "H -2.113 0.352 -1.697", "H -1.954 -0.880 3.508", "H -1.625 -1.611 2.075", "H -0.433 -0.840 2.892", "H -0.821 2.255 -1.881", "H 0.662 2.338 -2.335", "H -0.695 2.692 1.045", "H 0.084 3.230 -0.171", "H -1.821 0.635 1.804", "H -2.849 1.836 1.702"], "saddle 1": ["Ge 0.454 -1.479 1.016", "Si -0.671 0.476 1.802", "Ge 0.557 2.522 1.813", "Ge -0.616 -0.044 4.206", "H -2.146 0.545 1.660", "O -2.224 -0.978 -1.467", "N 1.411 1.221 -1.757", "O -0.846 0.975 -0.476", "O -0.504 -2.576 -2.792", "O 1.595 -1.007 -3.551", "H 1.542 -1.898 2.035", "H -0.526 -2.671 0.906", "H 1.146 -1.322 -0.353", "H 0.942 2.992 3.238", "H -0.241 3.672 1.155", "H 1.876 2.374 1.020", "H 0.818 -0.097 4.811", "H -1.365 0.996 5.093", "H -1.250 -1.412 4.607", "H -2.612 -1.438 -0.708", "H -1.696 -0.198 -1.067", "H 2.182 1.172 -1.085", "H 0.820 -1.584 -3.325", "H 1.471 2.115 -2.252", "H 0.447 1.147 -1.218", "H -1.380 1.780 -0.549", "H -1.158 -2.007 -2.301", "H -0.998 -2.945 -3.539", "H 1.502 0.441 -2.441", "H 1.472 -0.772 -4.483"], "intermediate 1": ["Ge -3.824 -1.456 0.447", "Si -1.738 0.168 0.323", "Ge -0.522 -1.603 -0.737", "Ge -1.717 0.178 2.718", "H -2.676 1.069 -0.407", "O -0.329 1.343 0.104", "N 1.984 0.562 1.387", "O 3.967 -0.034 -0.503", "O 0.462 1.566 -2.469", "O 2.786 0.246 -2.938", "H -5.149 -0.759 0.941", "H -3.836 -2.760 1.333", "H -4.318 -2.046 -0.930", "H -0.681 -2.909 0.078", "H -1.080 -1.907 -2.150", "H 1.001 -1.365 -0.907", "H -3.076 0.615 3.320", "H -1.448 -1.249 3.256", "H -0.637 1.096 3.356", "H 1.111 0.891 0.889", "H -0.539 2.243 0.401", "H 3.563 0.065 -1.404", "H 1.769 -0.291 1.914", "H 2.298 1.283 2.045", "H 4.728 0.565 -0.498", "H 2.746 0.362 0.693", "H 0.178 1.518 -1.515", "H 0.513 2.511 -2.675", "H 2.534 -0.619 -3.295", "H 1.928 0.719 -2.778"], "saddle 2": ["Ge 1.987 -0.483 0.706", "Si 0.081 0.934 1.014", "Ge -1.893 0.781 -0.333", "Ge 0.617 3.130 1.797", "H 0.879 1.775 -0.545", "O -0.279 -3.238 -0.317", "N 1.092 0.862 -2.694", "O -1.391 -2.394 2.042", "O -0.681 0.202 2.421", "O -0.415 -1.710 -2.601", "H 3.284 0.343 0.888", "H 2.042 -1.641 1.734", "H 2.070 -1.121 -0.697", "H -2.481 -0.649 -0.365", "H -1.716 1.243 -1.794", "H -2.987 1.682 0.295", "H -0.164 4.210 1.009", "H 2.120 3.443 1.611", "H 0.291 3.352 3.299", "H -0.678 -4.105 -0.483", "H 0.674 1.474 -3.398", "H 0.607 -0.050 -2.701", "H 2.078 0.722 -2.925", "H 0.980 1.402 -1.475", "H -0.700 -2.920 0.522", "H -2.358 -2.405 1.978", "H -1.158 -1.443 2.204", "H -0.174 0.244 3.246", "H -0.391 -2.224 -1.757", "H -1.334 -1.415 -2.680"], "the products' complex": ["Ge 1.461 -2.409 -0.509", "Si 1.375 -0.077 0.081", "Ge 3.079 0.280 1.743", "Ge 2.010 1.179 -1.869", "H -1.869 -0.584 -2.657", "O -1.510 2.174 -0.661", "N -2.205 -1.251 0.500", "O -0.378 1.011 3.191", "O -0.092 0.352 0.622", "O -3.846 0.755 -0.711", "H 1.095 -3.317 0.691", "H 2.870 -2.836 -0.986", "H 0.472 -2.763 -1.646", "H 2.770 -0.485 3.054", "H 4.470 -0.195 1.259", "H 3.218 1.773 2.125", "H 3.392 0.743 -2.414", "H 0.994 1.010 -3.024", "H 2.100 2.696 -1.576", "H -1.117 2.265 -1.542", "H -0.932 1.502 -0.188", "H -2.043 -2.058 -0.110", "H -2.951 -0.647 0.095", "H -1.310 -0.657 0.576", "H 0.426 0.694 3.629", "H -0.253 0.764 2.231", "H -1.199 -0.888 -2.466", "H -4.486 1.205 -0.139", "H -3.050 1.348 -0.727", "H -2.491 -1.586 1.425"]}, "run_times": ["search by a learned potential (OrbMol-v2) plus a model of solvation (30 atoms): 784 s on 32 vCPUs (AMD EPYC).", "convergence of saddles, with the descents to their ends, by B3LYP-D4 in C-PCM water, in PySCF, 4 runs (30 atoms): 778 to 2,103 s each on 16 vCPUs (AMD EPYC, Intel Xeon).", "relaxation of the lowest candidates by B3LYP-D4 in C-PCM water, in PySCF, 3 runs (30 atoms): 589 to 674 s each on 16 vCPUs (AMD EPYC).", "vibrations by B3LYP-D4 in C-PCM water, in PySCF, 5 runs (30 atoms): 809 to 1,034 s each on 32 vCPUs (AMD EPYC, Intel Xeon).", "def2-TZVPD single points in PySCF, in four functionals in SMD water, and in ωB97M-V also in C-PCM and a vacuum, 7 runs (30 atoms): 552 to 794 s each on 8 vCPUs (AMD EPYC, Intel Xeon).", "search by a learned potential (OrbMol-v2) plus a model of solvation, 3 runs (14 to 16 atoms): 23 to 433 s each on 16 vCPUs (AMD EPYC, Intel Xeon).", "relaxation of the lowest candidates by B3LYP-D4 in C-PCM water, in PySCF, 4 runs (2 to 16 atoms): 12 to 155 s each on 4 vCPUs (AMD EPYC).", "vibrations by B3LYP-D4 in C-PCM water, in PySCF, 2 runs (14 to 15 atoms): 179 to 199 s each on 16 vCPUs (AMD EPYC, Intel Xeon).", "vibrations by B3LYP-D4 in C-PCM water, in PySCF, 3 runs (2 to 16 atoms): 4 to 267 s each on 4 vCPUs (AMD EPYC).", "search by a learned potential (OrbMol-v2) plus a model of solvation, 2 runs (2 to 3 atoms): 10 to 13 s each on 4 vCPUs (AMD EPYC).", "relaxation of the lowest candidates by B3LYP-D4 in C-PCM water, in PySCF (15 atoms): 36 s on 8 vCPUs (AMD EPYC).", "def2-TZVPD single points in PySCF, in four functionals in SMD water, and in ωB97M-V also in C-PCM and a vacuum, 5 runs (2 to 16 atoms): 5 to 213 s each on 4 vCPUs (AMD EPYC)."]}